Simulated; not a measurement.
{"formula": "V3Mn2Ru", "space_group": "P4/mmm", "property": "surface energy and work function", "of": {"face": "(1 0 3)", "termination": "V3Mn2Ru, with V3Mn2Ru at 2.12 Å beneath it as cut"}, "method": {"name": "r²SCAN on a slab", "program": "dft", "known_error": "In our r²SCAN tests on four faces of Fe and Ni, work functions were 0.25 to 1.0 eV too low, and Fe's mean surface energy matched measurement; other magnets' are untested."}, "notes": ["The slab was started in the crystal's magnetic order, and no other was tried at the face.", "The surface stress is rough: in our test on one face of a metal, it went from 0.8 to 1.9 N/m with the mesh and the thickness.", "The moments are sizes, for each element's outermost atoms, however deep those lie. Each is within a sphere whose radius is about 0.4 of its atom's shortest bond, so a change in that bond at the face changes the value by that alone.", "The slab is bare and stoichiometric. A learned potential (PET-OMat) chose its cut and starting positions, from which r²SCAN relaxed it. A reconstruction may have been missed, and no other thickness was tried.", "The remaining notes are on the crystal's structure and ground state.", "r²SCAN can give a metal moments that are too large, or that the real one lacks, and can choose the wrong order.", "r²SCAN's large moments on V made several metals' volumes over 5% too large in our tests."], "values": {"surface_energy_J_per_m2": 2.37, "work_function_eV": 4.55, "tensile_surface_stress_averaged_over_directions_N_per_m": 0.4, "outer_atoms_move_out_from_slab_middle_A": {"V": {"least": -0.03, "greatest": 0.13}, "Mn": -0.03, "Ru": -0.2}, "moment_within_spheres_of_topmost_atoms_μB": {"V": {"least": 1.81, "greatest": 2.27}, "Mn": 3.42, "Ru": 0.75}, "their_moment_within_spheres_in_the_crystal_μB": {"V": {"least": 1.57, "greatest": 1.97}, "Mn": 2.79, "Ru": 0.52}}, "structure": {"cell": {"a": 2.988, "c": 8.986}, "sites": [["V", "1a", 0, 0, 0], ["V", "2g", 0, 0, 0.3306], ["Mn", "2h", 0.5, 0.5, 0.1642], ["Ru", "1d", 0.5, 0.5, 0.5]], "relaxed_in": "r²SCAN", "starting_structure": "a calculated one from the Open Quantum Materials Database", "slab": {"atoms": 30, "thickness_A": 10.6, "surface_cell": {"a": 2.99, "b": 12.69, "gamma": 90.0}}}, "ground_state": {"method": "r²SCAN", "program": "dft", "energy_above_hull_meV_per_atom": 17, "magnetic_order": "ferrimagnetic"}, "notes_on_the_results": {"notes": ["The cut breaks 21.1 V–Mn (2.58 to 2.59 Å), 15.8 V–V (2.97 to 3.04 Å), 10.5 V–Ru (2.60 Å), 7.9 Mn–Mn (2.95 to 2.99 Å), 5.3 Mn–Ru (3.02 Å) and 2.6 Ru–Ru (2.99 Å) bonds per nm², for the two new faces together."]}, "run_times": {"this_property": ["The learned potential PET-OMat, first guess at the structure, which DFT may not use (6 atoms): 12 s on 4 vCPUs (Intel Xeon).", "The learned potential PET-OMat, screening and relaxations of candidate slabs, 3 runs (at most 96 atoms): from 27 s (1 face) to 3.9 min (14 faces) on 16 vCPUs (AMD EPYC), summing to 5.4 min.", "r²SCAN relaxation in a fixed cell, 4 runs (spin-polarised, cell with vacuum): from 50 s (12 atoms, 169 k-points, 5 steps) to 5.5 min (48 atoms, 39 k-points, 6 steps) on 16 vCPUs, summing to 9.8 min.", "r²SCAN relaxation in a fixed cell (24 atoms, 81 k-points, spin-polarised, cell with vacuum, 4 steps): 4 s on one H100 GPU.", "r²SCAN single point, 4 runs (spin-polarised): from 2.1 min (24 atoms, 169 k-points, cell with vacuum) to 4.7 min (6 atoms, 2,945 k-points) on 4 vCPUs, summing to 14 min.", "r²SCAN single point, 6 runs (spin-polarised): from 21 s (6 atoms, 2,888 k-points) to 2.6 min (24 atoms, 133 k-points, cell with vacuum) on 16 vCPUs, summing to 6.9 min.", "Together these used 6.8 vCPU-hours and 4 s of an H100.", "These runs were for 5 cuts of its faces together."]}}